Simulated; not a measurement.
{"material": "amorphous Al₀.₈Nb₀.₂O₁.₇ on GaN", "family": "amorphous insulators on GaN and silicon carbide", "design": {"channel": "GaN", "host": "Al", "guest": "Nb", "share": 0.2, "nitrogen": 0}, "what": "one cell of amorphous Al₀.₈Nb₀.₂O₁.₇", "formula": "Al35Nb9O75", "method": "Quenched from the melt with the learned potential PET-MAD, which also gave the vibrations, and relaxed with its cell in r²SCAN (our DFT code). The gap with vibrations is from one snapshot, so its difference from the gap at rest is noisy. A gap is at Γ. It passes over one filled level for every 20 anions, and up to as many empty ones that are spread over fewer than ten atoms. Our DFT code is version 0.2.0, and VASP is version 6.6.1, in our patched build r10. PET-MAD gives forces in two ways, as the gradient of its energy and by a quicker direct prediction, which needn't agree with it. This cell was quenched with the gradient, and the glasses in the method's own check against measurements with the direct forces. The optical permittivity is from r²SCAN in VASP.", "check_against_measurements": {"summary": "Barriers for holes were compared with 18 photoemission values from three groups, mostly of simple oxides on GaN. A change of insulator within one group's values was 0.63 eV off, against 1.03 eV for predicting no change, but among the metal oxides alone it was hardly better than predicting no change. Barriers for electrons failed the same check (1.6 eV off, no better than no change), and oxynitrides, the interface's own dipole and the other properties are unchecked.", "properties": {"barrier for holes": {"bar": "missed, with an error in a change of 0.63 eV, where 0.5 was allowed and predicting no change gives 1.03", "least_change_taken_as_resolved": "0.65 eV"}}, "failed": {"barrier for electrons": "an error in a change of 1.63 eV, against a bar of 0.50 and 1.60 for predicting no change"}}, "known_limit": "Against 12 measured cases on GaN and SiC, ten of this method's conduction edges were within about 0.8 eV, as often high as low. MgO's was about 3 eV too low, and that of an oxide of Al and Ti 1.5 eV too high. So a change in the barrier for electrons between insulators was no better than predicting none.", "caveats": ["By our own rule, a cell is partly crystallised if its cations' strongest Bragg peak is over half a perfect crystal's. Glassy ones have 0.15 to 0.4 of it, and some lie between.", "The hybrid's gaps of these glasses can miss those of real films by about 2 eV either way. Silica's is 9.9 eV against a measured 8.9 (Afanas'ev and Stesmans, 2000), and MgO's barriers on GaN are 2.3 eV for holes and 0.1 for electrons, against a measured 1.2 and 2.8 (Supardan and colleagues, 2019)."], "quench_ps": 14.1, "partly_crystallised": false, "density_g_cm3": 3.363, "optical_permittivity_zz": 3.053, "gap_ev": {"r2scan": 4.416, "hse06": 5.593, "dielectric_dependent_pbe0": 7.145, "dielectric_dependent_pbe0_with_vibrations": 6.777}, "cations": {"Al": {"anions_around": 4.457, "median_bond_angstrom": 1.802}, "Nb": {"anions_around": 5.222, "median_bond_angstrom": 1.907}}, "largest_force_left_ev_angstrom": 0.014, "structure_from_learned_potential": {"lattice_angstrom": [[11.4, 0.0, 0.0], [0.0, 11.4, 0.0], [0.0, 0.0, 11.4]], "sites_fractional": [["O", 0.171, 0.0786, 0.7204], ["Al", 0.3262, 0.7334, 0.7543], ["O", 0.5162, 0.3485, 0.6162], ["O", 0.7252, 0.9728, 0.1226], ["Al", 0.913, 0.9156, 0.5852], ["O", 0.4266, 0.6467, 0.6751], ["Al", 0.6603, 0.0496, 0.8504], ["O", 0.4742, 0.4881, 0.3012], ["O", 0.9287, 0.3133, 0.9128], ["Al", 0.6232, 0.9828, 0.5973], ["O", 0.334, 0.4563, 0.74], ["O", 0.6853, 0.6613, 0.7322], ["O", 0.8575, 0.8113, 0.4802], ["O", 0.3091, 0.7831, 0.4365], ["O", 0.294, 0.8667, 0.6746], ["O", 0.1493, 0.4886, 0.9231], ["O", 0.9725, 0.0394, 0.5084], ["O", 0.5143, 0.0521, 0.2434], ["Al", 0.4316, 0.1934, 0.2564], ["Al", 0.7807, 0.3255, 0.1877], ["O", 0.9235, 0.32, 0.226], ["O", 0.3396, 0.797, 0.1888], ["O", 0.6447, 0.8591, 0.3292], ["O", 0.1025, 0.8734, 0.8559], ["O", 0.1341, 0.3108, 0.8157], ["Al", 0.9978, 0.8572, 0.2003], ["Nb", 0.122, 0.6159, 0.0464], ["O", 0.1344, 0.4557, 0.6018], ["Al", 0.4241, 0.2941, 0.4847], ["Al", 0.0286, 0.9522, 0.9686], ["O", 0.5811, 0.0846, 0.7128], ["Al", 0.4883, 0.2199, 0.7041], ["O", 0.2661, 0.5877, 0.2872], ["Al", 0.8215, 0.0734, 0.2018], ["Al", 0.1027, 0.3675, 0.4842], ["O", 0.7518, 0.6946, 0.0753], ["O", 0.5326, 0.2211, 0.3991], ["Al", 0.09, 0.0081, 0.406], ["O", 0.9525, 0.2052, 0.695], ["Nb", 0.8315, 0.5672, 0.7573], ["O", 0.1324, 0.2493, 0.0549], ["O", 0.7047, 0.3885, 0.4134], ["O", 0.994, 0.5658, 0.7527], ["Al", 0.3346, 0.9015, 0.526], ["O", 0.8767, 0.747, 0.7681], ["Nb", 0.4267, 0.7374, 0.0378], ["O", 0.7431, 0.1889, 0.2752], ["Al", 0.7389, 0.8203, 0.749], ["O", 0.7149, 0.8998, 0.8856], ["Al", 0.8035, 0.6207, 0.2065], ["Al", 0.4321, 0.4899, 0.6215], ["O", 0.4912, 0.2697, 0.1314], ["O", 0.2804, 0.6418, 0.0343], ["O", 0.2233, 0.0085, 0.4958], ["O", 0.3033, 0.1225, 0.1864], ["Al", 0.7928, 0.8603, 0.3435], ["Al", 0.0732, 0.3613, 0.9683], ["O", 0.9519, 0.3468, 0.481], ["O", 0.7369, 0.48, 0.1556], ["O", 0.1028, 0.8778, 0.3253], ["O", 0.7051, 0.6334, 0.3305], ["O", 0.7881, 0.2277, 0.5369], ["Al", 0.2287, 0.1346, 0.5865], ["Nb", 0.1773, 0.4793, 0.7541], ["O", 0.6718, 0.0455, 0.4616], ["O", 0.7386, 0.2507, 0.0556], ["O", 0.1143, 0.9684, 0.0987], ["Nb", 0.606, 0.5191, 0.3826], ["O", 0.8922, 0.9666, 0.2866], ["O", 0.0268, 0.6852, 0.9432], ["Al", 0.8704, 0.1822, 0.98], ["Al", 0.6774, 0.551, 0.0206], ["Al", 0.6867, 0.1994, 0.421], ["O", 0.5786, 0.0861, 0.9782], ["O", 0.5363, 0.6221, 0.038], ["O", 0.8802, 0.7527, 0.2658], ["O", 0.7818, 0.9488, 0.6615], ["O", 0.9225, 0.8709, 0.0503], ["O", 0.5631, 0.5729, 0.5347], ["Al", 0.1546, 0.9243, 0.7203], ["Al", 0.3092, 0.4474, 0.3426], ["O", 0.3542, 0.4419, 0.4954], ["Al", 0.0189, 0.4295, 0.2506], ["Nb", 0.5698, 0.2728, 0.991], ["O", 0.927, 0.1166, 0.1037], ["O", 0.7676, 0.1642, 0.8515], ["O", 0.1438, 0.4123, 0.344], ["Nb", 0.2338, 0.7445, 0.297], ["O", 0.0878, 0.1265, 0.3083], ["O", 0.0538, 0.4695, 0.1052], ["O", 0.9958, 0.0867, 0.8969], ["O", 0.0399, 0.8524, 0.6473], ["O", 0.189, 0.6629, 0.7593], ["O", 0.093, 0.7254, 0.1749], ["O", 0.5989, 0.8392, 0.6556], ["O", 0.3693, 0.1907, 0.599], ["Al", 0.5727, 0.0001, 0.1082], ["Al", 0.8463, 0.2782, 0.7779], ["Al", 0.7688, 0.8469, 0.0326], ["Al", 0.0692, 0.1738, 0.7916], ["O", 0.8427, 0.5539, 0.5435], ["O", 0.0713, 0.6606, 0.4518], ["O", 0.3957, 0.7767, 0.8822], ["O", 0.6072, 0.4238, 0.9585], ["O", 0.3416, 0.2907, 0.3434], ["O", 0.7936, 0.5413, 0.9074], ["O", 0.1204, 0.2217, 0.5301], ["Al", 0.948, 0.1948, 0.5395], ["Al", 0.0366, 0.7301, 0.7895], ["O", 0.4809, 0.2521, 0.8518], ["O", 0.9222, 0.5468, 0.295], ["Al", 0.5681, 0.691, 0.6388], ["Nb", 0.1465, 0.1236, 0.1572], ["Al", 0.8137, 0.3911, 0.534], ["Al", 0.5613, 0.976, 0.3714], ["O", 0.4748, 0.9583, 0.5007], ["Nb", 0.9216, 0.6524, 0.4304], ["O", 0.5258, 0.8641, 0.0654], ["O", 0.798, 0.4007, 0.6978]]}, "structure_after_r2scan": {"lattice_angstrom": [[11.287, 0.169, -0.147], [0.169, 11.42, 0.041], [-0.147, 0.041, 11.423]], "sites_fractional": [["O", 0.1735, 0.0786, 0.7211], ["Al", 0.3252, 0.7298, 0.7534], ["O", 0.5182, 0.3455, 0.616], ["O", 0.7289, 0.9714, 0.1226], ["Al", 0.91, 0.9163, 0.5856], ["O", 0.4269, 0.6443, 0.676], ["Al", 0.6619, 0.0503, 0.8505], ["O", 0.4696, 0.4915, 0.2986], ["O", 0.9278, 0.3128, 0.9122], ["Al", 0.6219, 0.9821, 0.5959], ["O", 0.339, 0.4556, 0.7425], ["O", 0.6831, 0.6622, 0.7431], ["O", 0.8534, 0.8125, 0.4815], ["O", 0.3139, 0.7818, 0.4335], ["O", 0.2943, 0.8634, 0.6723], ["O", 0.157, 0.4863, 0.9285], ["O", 0.9682, 0.0391, 0.5092], ["O", 0.5175, 0.0568, 0.2396], ["Al", 0.4329, 0.1997, 0.2539], ["Al", 0.7828, 0.326, 0.1882], ["O", 0.9281, 0.3206, 0.226], ["O", 0.346, 0.799, 0.1879], ["O", 0.6385, 0.8587, 0.3254], ["O", 0.1075, 0.8725, 0.8561], ["O", 0.1349, 0.3107, 0.8188], ["Al", 0.9901, 0.8489, 0.2075], ["Nb", 0.1237, 0.6168, 0.0441], ["O", 0.14, 0.4454, 0.6048], ["Al", 0.4237, 0.2957, 0.4831], ["Al", 0.0372, 0.9506, 0.9709], ["O", 0.5798, 0.0829, 0.7119], ["Al", 0.4873, 0.2196, 0.7031], ["O", 0.2585, 0.5892, 0.283], ["Al", 0.8237, 0.0738, 0.2007], ["Al", 0.0972, 0.3666, 0.485], ["O", 0.7581, 0.6948, 0.0708], ["O", 0.5322, 0.2193, 0.399], ["Al", 0.0837, 0.0055, 0.4055], ["O", 0.9525, 0.2046, 0.6972], ["Nb", 0.8334, 0.5642, 0.7563], ["O", 0.1299, 0.2522, 0.0575], ["O", 0.6988, 0.3912, 0.4104], ["O", 0.9973, 0.5572, 0.7527], ["Al", 0.3349, 0.8988, 0.525], ["O", 0.8786, 0.7418, 0.7578], ["Nb", 0.4298, 0.7406, 0.0349], ["O", 0.7475, 0.1898, 0.2764], ["Al", 0.7386, 0.8188, 0.7484], ["O", 0.7194, 0.8994, 0.8848], ["Al", 0.8003, 0.6204, 0.2064], ["Al", 0.4336, 0.4886, 0.6234], ["O", 0.4934, 0.2733, 0.1287], ["O", 0.2811, 0.6494, 0.0328], ["O", 0.2197, 0.0063, 0.4969], ["O", 0.3039, 0.1286, 0.1917], ["Al", 0.7875, 0.8636, 0.344], ["Al", 0.0722, 0.3651, 0.9693], ["O", 0.9454, 0.3505, 0.4865], ["O", 0.7406, 0.4802, 0.152], ["O", 0.1021, 0.8738, 0.3261], ["O", 0.6977, 0.6334, 0.3238], ["O", 0.7848, 0.2273, 0.5369], ["Al", 0.2279, 0.1324, 0.5858], ["Nb", 0.1796, 0.4747, 0.757], ["O", 0.6734, 0.0404, 0.4599], ["O", 0.7421, 0.2491, 0.0573], ["O", 0.1338, 0.9735, 0.0911], ["Nb", 0.5999, 0.5248, 0.3831], ["O", 0.8915, 0.9647, 0.2903], ["O", 0.0268, 0.6867, 0.9378], ["Al", 0.8755, 0.1824, 0.9816], ["Al", 0.6825, 0.5487, 0.0149], ["Al", 0.6872, 0.1945, 0.4191], ["O", 0.5811, 0.0872, 0.9769], ["O", 0.5416, 0.6239, 0.0351], ["O", 0.8743, 0.7524, 0.269], ["O", 0.7801, 0.9486, 0.6634], ["O", 0.9293, 0.8736, 0.0539], ["O", 0.564, 0.5732, 0.5379], ["Al", 0.1564, 0.9252, 0.7214], ["Al", 0.3049, 0.4516, 0.3438], ["O", 0.3565, 0.4459, 0.4947], ["Al", 0.0178, 0.4331, 0.2484], ["Nb", 0.5709, 0.2741, 0.9893], ["O", 0.9323, 0.1138, 0.1069], ["O", 0.7669, 0.1648, 0.8529], ["O", 0.1399, 0.416, 0.3484], ["Nb", 0.2387, 0.7487, 0.2906], ["O", 0.0861, 0.1214, 0.3077], ["O", 0.0495, 0.4751, 0.1041], ["O", 0.9993, 0.0867, 0.8995], ["O", 0.0403, 0.8532, 0.6497], ["O", 0.1892, 0.6602, 0.7585], ["O", 0.0918, 0.7264, 0.1731], ["O", 0.5995, 0.8371, 0.6502], ["O", 0.367, 0.1931, 0.5965], ["Al", 0.5739, 0.0012, 0.1068], ["Al", 0.8435, 0.2766, 0.7782], ["Al", 0.7741, 0.847, 0.032], ["Al", 0.0721, 0.1737, 0.7958], ["O", 0.8294, 0.5549, 0.5476], ["O", 0.0603, 0.6521, 0.4751], ["O", 0.3964, 0.7773, 0.8791], ["O", 0.6092, 0.4237, 0.9549], ["O", 0.3416, 0.2975, 0.3402], ["O", 0.8002, 0.5366, 0.9066], ["O", 0.115, 0.2191, 0.5279], ["Al", 0.947, 0.1957, 0.5418], ["Al", 0.04, 0.7314, 0.7847], ["O", 0.4805, 0.253, 0.8496], ["O", 0.9204, 0.5477, 0.2991], ["Al", 0.5677, 0.6894, 0.6421], ["Nb", 0.146, 0.124, 0.1578], ["Al", 0.8045, 0.3915, 0.5356], ["Al", 0.5569, 0.9775, 0.3694], ["O", 0.4722, 0.9617, 0.4982], ["Nb", 0.9131, 0.6494, 0.4368], ["O", 0.5263, 0.8672, 0.0625], ["O", 0.7919, 0.3999, 0.698]]}, "run_times": ["r²SCAN and HSE06 on the channel's crystal in our DFT code (4 atoms): 11 s on 16 vCPUs (Intel Xeon).", "melt and quench of the insulator on the channel with PET-MAD, 10 runs (301 atoms): 897 to 3,770 s each on 16 vCPUs (AMD EPYC, Intel Xeon).", "r²SCAN relaxation of the stack in our DFT code, 10 runs (391 atoms): 380 to 1,003 s each on 16 vCPUs (AMD EPYC, Intel Xeon).", "melt, quench and vibrations of the glass with PET-MAD, on its energy's gradient, 6 runs (119 atoms): 3,544 to 3,651 s each on 4 vCPUs (AMD EPYC).", "r²SCAN relaxation of the glass in our DFT code, 6 runs (119 atoms): 102 to 471 s each on 16 vCPUs (AMD EPYC, Intel Xeon).", "levels of the glass in our DFT code, once with HSE06 and twice with dielectric-dependent PBE0, 6 runs (119 atoms): 171 to 263 s each on 16 vCPUs (AMD EPYC)."]}